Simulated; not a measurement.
{"formula": "Ti3AuH3", "space_group": "Pm-3n", "property": "Mössbauer parameters", "of": {"nucleus": "197Au"}, "method": {"name": "r²SCAN", "program": "dft", "known_error": "In our tests on ten salts, and no alloy, its splittings missed the measured ones by 0.4 mm/s on average, and by as much where they were small."}, "notes": ["The parameters are for atoms at rest. They are calculated with harder PAW data than usual. Velocities are for the γ ray of 77.3 keV.", "The line was fitted to shifts from −1.47 to +2.45 mm/s, so one outside that range may be further off.", "The values leave out spin–orbit coupling."], "structure": {"cell": {"a": 5.269}, "sites": [["Ti", "6c", 0.25, 0, 0.5], ["Au", "2a", 0, 0, 0], ["H", "6d", 0.25, 0.5, 0]], "relaxed_in": "r²SCAN", "starting_structure": "a calculated one from the Materials Project"}, "values": {"sites": {"Au": {"isomer_shift_mm_per_s": null, "quadrupole_splitting_mm_per_s": 0}}}, "ground_state": {"method": "r²SCAN", "program": "dft", "energy_above_hull_meV_per_atom": 0, "magnetic_order": "none"}, "notes_on_the_results": {"notes": ["At Au the isomer shift comes out as +4.58 mm/s.", "By Löwdin's projections, Au's d orbitals hold 9.50 electrons. These counts move charge from anions to cations, so they compare only between sites with like neighbours, and to about 0.03 electron.", "The isomer shift is against a source in Pt, from the density at the nucleus by a straight line that is fitted to the measured shifts of 12 sites. It misses those by nearly a fifth of their range, so the shift isn't given as a value."]}, "run_times": {"this_property": ["r²SCAN single point with electric field gradients, 2 runs (14 atoms, 800 eV cutoff): 21 s (686 k-points) and 28 s (1,372 k-points) on 4 vCPUs (AMD EPYC).", "r²SCAN single point (14 atoms, 686 k-points): 11 s on 4 vCPUs (AMD EPYC).", "Together these used 4.0 vCPU-minutes."]}}